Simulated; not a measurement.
{"formula": "GeSi", "space_group": "P6_3mc", "property": "Raman spectrum", "method": {"name": "harmonic modes at Γ, from force constants, Born charges and Raman tensors by perturbation theory in r²SCAN, with Placzek's formula for a powder's areas at 532 nm and 300 K, off resonance", "program": "Our DFT code, with our own scripts for the modes, their symmetries and their areas", "known_error": "In our tests on 40 insulators, half of 110 measured Raman lines were met within 1.4%, and nine in ten within 7%; the line of largest area was the one that is measured strongest in 8 of 10 crystals (whose spectra we took from memory), and no efficiency was set against a measured one."}, "notes": ["Strongest means of largest area. Widths aren't calculated, and a narrow line may stand taller.", "Only a few kinds of bond are examined in naming a mode's motion, so it may also stretch others.", "Polar modes are given at their transverse frequencies, with only the Raman area that is scattered within about 15 cm⁻¹ of those. Their longitudinal and oblique waves scatter at other frequencies, and are left out of the lines, the total and the shares."], "caution": "Some of these results are doubtful; see the notes after them.", "values": {"lines_allowed_by_symmetry": 4, "strongest_line_cm-1": 412, "strongest_line_percent_of_area": 42, "strongest_line_efficiency_1e-9_per_cm_per_sr": 2100, "total_efficiency_1e-9_per_cm_per_sr": 5100, "lines": [{"frequency_cm-1": 78, "symmetry": "E2", "area_percent_of_strongest": 2, "kinetic_energy_and_motion": "Ge 74%, Si 26%"}, {"frequency_cm-1": 399, "symmetry": "E2", "area_percent_of_strongest": 85, "kinetic_energy_and_motion": "Si 74%, Ge 26%; stretches Ge–Si"}, {"frequency_cm-1": 412, "symmetry": "A1", "area_percent_of_strongest": 100, "kinetic_energy_and_motion": "Si 72%, Ge 28%; stretches Ge–Si"}, {"frequency_cm-1": 412, "symmetry": "E1", "area_percent_of_strongest": 52, "kinetic_energy_and_motion": "Si 72%, Ge 28%; stretches Ge–Si"}], "optical_modes_by_where_symmetry_allows_them": {"Raman": "2E2", "Raman and infrared": "A1 + E1", "neither Raman nor infrared": "2B1"}, "mean_electronic_permittivity": 12.61}, "structure": {"cell": {"a": 3.905, "c": 6.454}, "sites": [["Ge", "2b", "1/3", "2/3", 0], ["Si", "2b", "1/3", "2/3", 0.374]], "relaxed_in": "r²SCAN", "starting_structure": "a calculated one from the Materials Project"}, "ground_state": {"method": "r²SCAN", "program": "our DFT code", "energy_above_hull_meV_per_atom": 28, "magnetic_order": "none"}, "repeats": [{"of": "the Raman spectrum", "report": ["The force constants were calculated again, by displacements in VASP with r²SCAN, on the first calculation's structure, with no atom relaxed again. The highest mode lies at 413 cm⁻¹. The line at 412 cm⁻¹ moves to 413. The strengths weren't repeated, so the choice of the strongest line is the first calculation's. They would be compared in PBEsol, whose gap here is under the 1 eV that VASP's permittivity needs to settle.", "A value that rests on strengths which weren't repeated (here the scattering efficiency of the strongest Raman line above 50 cm⁻¹; the scattering efficiency of all the Raman lines above 50 cm⁻¹, longitudinal ones aside; the share of the strongest Raman line in the spectrum's area) isn't checked by this."], "run_times": {"this_calculation": ["Our DFT code, r²SCAN DFPT Γ-point phonons with their ground state (4 atoms, 600 k-points): 10 s on 16 vCPUs (Intel Xeon).", "Our DFT code, PBEsol DFPT Raman tensors and χ⁽²⁾ with their ground state (4 atoms, 144 k-points, 3,240-point k-mesh for the density and further k-points of its own for the field's response): 2.1 min on 16 vCPUs (Intel Xeon)."]}}], "notes_on_the_results": {"notes": ["The line at 399 cm⁻¹ is 85% as strong as the strongest, so a small error could make them change places.", "A spectrum might not resolve the strongest and the line at 412.1 cm⁻¹. As one line, they would have an efficiency of 3226 × 10⁻⁹ per cm and steradian, but only vibrations that symmetry makes equal count as one line here.", "In the vibration at 412 cm⁻¹, with the largest move of an atom taken as 0.1 Å, the first-order changes of length include −0.05 to +0.14 Å for Ge–Si (2.40 to 2.41 Å long).", "With a least direct gap of only 0.79 eV in r²SCAN, the Raman strengths are rough, and in our test a gap of 1.2 eV gave ZnO the wrong strongest line. They grow fast as a gap narrows, so any error in the gap shows in them, and a laser of 2.33 eV that is near the real gap, or above it, gives other strengths, by resonance.", "A separate calculation of its harmonic spectrum, by frozen waves, found no imaginary mode at its own wavevectors.", "The remaining notes are on the crystal's structure and ground state.", "Another structure of this formula, one from the Materials Project in space group P2_1, lies 19 meV per atom below the crystal.", "At its size, the gap in r²SCAN is typically 20 to 40% too narrow, by our tests, and can be under half the real one."]}, "run_times": {"this_property": ["Our DFT code, r²SCAN DFPT Γ-point phonons, permittivity and Born charges with their ground state (4 atoms, 600 k-points, further k-points of its own for the field's response): 30 s on 16 vCPUs (AMD EPYC).", "Our DFT code, r²SCAN DFPT Raman tensors and χ⁽²⁾ with their ground state (4 atoms, 144 k-points, 2,560-point k-mesh for the density and further k-points of its own for the field's response): 1.8 min on 16 vCPUs (AMD EPYC).", "Together these used 36 vCPU-minutes."]}}